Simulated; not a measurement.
{"step": "cyclo[C(CH3)(SiCl)CHCHCHCH]* → cyclo[C(CH3)(Si)CHCHCHCH]* + Cl*", "face": "ZrSi₂(021)", "about": "Part of a network of reactions for the thermal atomic layer deposition of ZrSi2 on itself. The slab was cut from the crystal at rev-vdW-DF2's lattice (a = 3.698, b = 14.789, c = 3.674 Å), and is 8.9 Å thick, with its lowest 56% of atoms held and Si outermost. In rev-vdW-DF2 it had the lowest surface energy, by only 2.8%, of 36 endings of 9 low-index faces that aren't polar, each in its smallest cell, at chemical potentials midway between those of the film's equilibria with its two neighbouring solids. In rev-vdW-DF2's tests of this slab with Cl, CO and an adatom, a finer k-mesh than the energies' moved an energy of adsorption by up to 0.02 eV (1.3%), a wider cell (where the site was the same) by 0.03 eV (2.3%), and more held layers by 0.10 eV (7.1%), where the percentages are of those energies' mean size. By rev-vdW-DF2's static energies this ending would take up more Si even at the film's Si-poor limit, so a lone fragment here binds to a face that would probably be partly covered.", "method": "Plane-wave PAW DFT in our DFT code. rev-vdW-DF2 made the structures and vibrations, from starts that learned potentials proposed, and r²SCAN+rVV10, optB88-vdW and RPBE are single points on those structures. optB88-vdW is close kin to rev-vdW-DF2, so their agreement shows little, and RPBE has no dispersion, so it binds large fragments too weakly. A star marks what is adsorbed. Each fragment is alone in its cell on a clean face, where a film that grows is crowded and rough. Energies are electronic, with no zero-point energy unless they say so. The slab is Zr18Si36, with its lowest 30 atoms held, in a cell of 0.92 nm² by 27.5 Å, with a dipole correction. Its k-mesh is 2×2 shifted for structures and 3×3 for energies, which are extrapolated from a Gaussian smearing of 0.2 eV. Each energy had a search for lower electronic states. rev-vdW-DF2's also tested for a magnet, and the other methods have spin only where it found one. Wavenumbers are with the slab held still, so by the reduced mass the stretch of a bond to one of its atoms is too low, by up to about half where that atom is much the lighter. Reactants and products are each at their lowest found, and apart, from runs that aren't among those timed here. Atoms count as bonded within 1.22 times the sum of their covalent radii plus 0.1 Å, and hollows of different stacking aren't told apart.", "search": "The learned potential PET-MAD began 18 scans and 40 guesses with the bonds half made, and refined the lowest, which it also tried at 24 other places. Another learned potential climbed from 32 copies of the lowest tops. DFT tried 4 of the lowest paths, and a lower one may exist. Moves between sites and conformers are taken to be faster than the step. One calculator jumped between all these structures, which is the likely cause of any warning on its trajectory's energy.", "known_errors": ["Against 15 barriers of small molecules on Ru, Rh, Ir and NiAl, derived from measurements (three are those of functionals that match molecular beams, one of them RPBE), the mean absolute error was 0.41 eV (46% of the mean size) in rev-vdW-DF2, 0.50 (55%) in r²SCAN+rVV10, 0.35 (39%) in optB88-vdW and 0.16 (18%) in RPBE. On average rev-vdW-DF2 put the 7 from the gas 0.56 eV (77%) too low, the 5 splittings on the surface 0.29 eV (31%) too low and the 3 recombinations 0.28 eV (22%) too high. In rev-vdW-DF2, 29 differences between them of over 0.2 eV (0.87 on average) were 58% off, and 86% had the right sign. So rev-vdW-DF2 missed our pass mark (0.2 eV and 25%, with differences under 50% off and 85% right in sign). RPBE met it. Trends between faces are barely tested. No measured case had a halogen, a precursor or a large ligand, or was on Mo or a silicide.", "A random 162 steps were searched again on PET-MAD alone, about three times as hard and from another seed. In rev-vdW-DF2 its top was over 0.1 eV lower (about 14% of a typical barrier) in 24, and that much higher in 11. Only 10 of the lower ones were converged saddles that lead to the products, and those were at most 0.5 eV lower.", "As a test of the program alone, VASP made r²SCAN+rVV10 single points on the same structures for 1099 steps of smaller fragments without spin. Its barriers differed from our DFT code's by a mean 0.004 eV (0.6% of their mean size), and by at most 0.03."], "outcome": "The top is a saddle that was converged on DFT's forces, with a negative curvature along its mode. DFT relaxations from its two sides gave the structures before and after it. Those could stop at 0.05 eV/Å, so either may be a shelf and no true minimum.", "top_above_the_reactants_eV": {"rev-vdW-DF2": 0.34, "r²SCAN+rVV10": 0.41, "optB88-vdW": 0.28, "RPBE": 0.12, "range": "0.29 eV, 101% of their mean size (0.13 eV without RPBE)"}, "reaction_energy_eV": {"rev-vdW-DF2": -0.9, "r²SCAN+rVV10": -0.99, "optB88-vdW": -0.88, "RPBE": -1.13, "range": "0.25 eV, 26% of their mean size (0.11 eV without RPBE)", "signs": "agree"}, "rates": {"about": "By transition-state theory, at kT/h over the highest in free energy of the top and the two sides, with no tunnelling, diffusion or count of equivalent paths. Where two fragments meet, a constant is per site, and is to be multiplied by both coverages. The adsorbate's atoms vibrate harmonically on a rigid slab, with imaginary modes and those under 50 cm⁻¹ raised to that, which understates the entropy of what is loosely bound.", "°C": [200, 300, 400], "forward": {"rev-vdW-DF2_zero_point_change_to_the_top_eV": 0.02, "rev-vdW-DF2_prefactor_over_the_top_at_300_°C_per_s": "5.0e+13", "log10_rate_constant_per_s": {"rev-vdW-DF2": [9.8, 10.5, 11.0], "r²SCAN+rVV10": [9.0, 9.9, 10.5], "optB88-vdW": [10.5, 11.1, 11.5], "RPBE": [12.2, 12.5, 12.7], "range": [3.2, 2.6, 2.2], "range_without_RPBE": [1.5, 1.2, 1.0]}}, "backward": {"rev-vdW-DF2_zero_point_change_to_the_top_eV": 0.0, "rev-vdW-DF2_prefactor_over_the_top_at_300_°C_per_s": "5.0e+12", "log10_rate_constant_per_s": {"rev-vdW-DF2": [-0.5, 1.8, 3.5], "r²SCAN+rVV10": [-2.2, 0.4, 2.3], "optB88-vdW": [0.4, 2.6, 4.1], "RPBE": [-0.6, 1.8, 3.4], "range": [2.6, 2.2, 1.8], "range_without_RPBE": [2.6, 2.2, 1.8]}}}, "in_rev-vdW-DF2": {"apart": {"cyclo[C(CH3)(SiCl)CHCHCHCH]*": "Si to 1 Si and 1 Zr; C to 1 Si and 1 Zr; H to 1 Zr; C to 1 Si", "cyclo[C(CH3)(Si)CHCHCHCH]*": "Si to 3 Si and 2 Zr", "Cl*": "Cl to 1 Si and 1 Zr"}, "along_the_path": {"before": {"eV_against_the_top_on_the_structures_mesh": -0.18, "parting_Si6–Cl7_Å": 2.23, "bonded": "Si to 2 Si and 2 Zr; Cl to 1 Zr"}, "top": {"eV_against_the_top_on_the_structures_mesh": 0.0, "parting_Si6–Cl7_Å": 2.73, "bonded": "Si to 2 Si and 2 Zr; Cl to 1 Si and 1 Zr"}, "after": {"eV_against_the_top_on_the_structures_mesh": -0.96, "parting_Si6–Cl7_Å": 4.52, "bonded": "Si to 2 Si and 2 Zr; Cl to 1 Si and 1 Zr"}}, "at_the_top": {"bonds_to_the_slab_Å": {"Si6–Si(s)": [2.29, 2.36], "Si6–Zr(s)": [2.82, 3.17], "Cl7–Si(s)": [2.62], "Cl7–Zr(s)": [2.76]}, "own_bonds_Å": {"C1–C5": 1.52, "C5–Si6": 1.97, "C5–C8": 1.49, "C8–C10": 1.37, "C10–C12": 1.44, "C5–C14": 1.48, "C12–C14": 1.37}, "bader_charge_e": -0.62, "bader_charges_e": {"C1": 0.04, "C5": -0.53, "Si6": 0.51, "Cl7": -0.64, "C8": -0.07, "C10": -0.04, "C12": -0.04, "C14": -0.08}, "work_function_eV": {"clean": 4.95, "with_it": 4.35}, "d_band_centre_of_the_bonded_atoms_when_clean_eV": 1.29, "largest_move_of_a_slab_atom_Å": 0.14, "wavenumbers_cm-1": "111i 42 45 63 89 104 106 159 172 201 228 243 312 336 435 570 577 698 733 753 807 854 902 910 947 1012 1030 1059 1067 1192 1192 1276 1356 1378 1419 1436 1442 1516 2939 3001 3030 3104 3116 3124 3135", "structure_Å": "C1 0.00 0.00 3.46; H2 -0.72 -0.82 3.36; H3 -0.41 0.88 2.93; H4 0.10 0.25 4.53; C5 1.37 -0.38 2.91; Si6 1.33 -0.79 0.99; Cl7 -0.57 -2.71 1.37; C8 2.08 -1.59 3.39; H9 1.59 -2.55 3.54; C10 3.41 -1.30 3.54; H11 4.19 -2.00 3.83; C12 3.62 0.09 3.23; H13 4.59 0.60 3.27; C14 2.43 0.66 2.87; H15 2.25 1.70 2.59; Zr(s) 0.40 -2.88 -1.22; Zr(s) 2.52 0.27 -1.33; Si(s) -0.26 -0.06 -0.49; Si(s) 2.96 -2.26 0.12; Si(s) -2.39 -3.34 -0.41"}}, "run_times": ["a search for a fragment's poses with the learned potential PET-MAD (69 atoms): 477 s on 16 vCPUs (Intel Xeon).", "a search for a step's saddles with the learned potential PET-MAD (69 atoms): 926 s on 16 vCPUs (Intel Xeon).", "rev-vdW-DF2 search for a saddle and its ends in our DFT code, with the learned potential PET-MAD choosing the steps, 2 runs (69 atoms): 474 to 586 s each on 16 vCPUs (Intel Xeon).", "rev-vdW-DF2 relaxation of a slab in our DFT code (54 atoms): 18 s on 16 vCPUs (AMD EPYC).", "rev-vdW-DF2 single point on a slab in our DFT code, with a search for lower electronic states, 3 runs (54 to 69 atoms): 10 to 349 s each on 16 vCPUs (AMD EPYC, Intel Xeon).", "r²SCAN+rVV10 single point on a slab in our DFT code, with a search for lower electronic states, 2 runs (54 to 69 atoms): 110 to 227 s each on 16 vCPUs (Intel Xeon).", "optB88-vdW single point on a slab in our DFT code, with a search for lower electronic states, 2 runs (54 to 69 atoms): 60 to 75 s each on 16 vCPUs (Intel Xeon).", "RPBE single point on a slab in our DFT code, with a search for lower electronic states, 2 runs (54 to 69 atoms): 22 to 42 s each on 16 vCPUs (AMD EPYC, Intel Xeon).", "searches for saddles and their ends with a learned potential, and not DFT (69 atoms): 20 s on one shared H100.", "rev-vdW-DF2 force constants of an adsorbate by finite differences in our DFT code, 3 runs (69 atoms): 355 to 490 s each on 16 vCPUs (Intel Xeon)."]}